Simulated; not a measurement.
{"formula": "In2SbAs", "space_group": "P-4m2", "property": "vacancy", "of": {"defect": "As vacancy", "charge": 0}, "method": {"name": "r²SCAN+rVV10 supercell, relaxed in a fixed cell", "program": "dft", "known_error": "In 25 pure metals the vacancy's energy was 0.3 eV from the measured one on average and up to 1.1 eV off; no alloy or metallic compound was checked, and of magnetic compounds only two oxides, whose O vacancies were 0.3 and 0.9 eV too high."}, "notes": ["It is in a supercell of 48 atoms that repeats every 11.8 Å.", "Its cell was run without spin, so no moment was looked for.", "In the compound the chemical potential of As is at most its element's, and wherever it is lower, the vacancy costs less by as much.", "The values leave out spin–orbit coupling."], "caution": "The crystal's structure or ground state is in some doubt; see the notes after the results.", "values": {"formation_energy_with_its_atom_put_in_its_element_eV": 2.65, "the_same_with_no_atom_moved_eV": 3.25, "element_as": "grey As (space group R-3m)", "change_of_net_moment_muB": null}, "structure": {"cell": {"a": 4.456, "c": 6.309}, "sites": [["In", "2g", 0, 0.5, 0.2669], ["Sb", "1a", 0, 0, 0], ["As", "1c", 0.5, 0.5, 0.5]], "relaxed_in": "r²SCAN+rVV10", "starting_structure": "an ordered model of a disordered alloy, made by putting other elements into a structure from the Materials Project or the Crystallography Open Database and relaxing it with the learned potential PET-OMat"}, "ground_state": {"method": "r²SCAN+rVV10", "program": "dft", "energy_above_hull_meV_per_atom": 23, "magnetic_order": "none"}, "notes_on_the_results": {"notes": ["Relaxing moves the nearest atoms: 4 In by between 0.78 Å inwards and 0.62 Å outwards. The distances that shorten by 0.4 Å or more, to under 3.6 Å, are 2 In–In from 4.31 to 3.20 Å.", "A learned potential (PET-OMat) gave DFT its first guess. It also pushed the atoms around this vacancy to look for other minima, and the lowest that it reached in that way led DFT to the form that counts. Such a search can miss a still lower one. Also relaxed: the same site from its first guess, 0.08 eV higher (its largest move is In's 0.56 Å and its shortest new contact is In–In at 3.21 Å).", "The remaining notes are on the crystal's structure and ground state.", "Another structure of this formula, one from Alexandria in space group I-42d, lies 13 meV per atom below the crystal.", "The ground state's bands, in r²SCAN+rVV10, touch or overlap only slightly, and that functional can close a real gap."]}, "run_times": {"this_property": ["The learned potential PET-OMat, relaxations of a supercell with a vacancy (47 atoms, 1 defect position): 36 s on 16 vCPUs (AMD EPYC).", "r²SCAN+rVV10 relaxation in a fixed cell, 4 runs (12 k-points): from 59 s (48 atoms, 5 steps) to 85 s (47 atoms, 8 steps) on 16 vCPUs (AMD EPYC), summing to 5.0 min.", "r²SCAN+rVV10 single point, 4 runs: from 15 s (4 atoms, 1,344 k-points) to 4.4 min (47 atoms, 112 k-points) on 16 vCPUs (AMD EPYC), summing to 9.4 min.", "r²SCAN+rVV10 single point (4 atoms, 144 k-points): 9 s on 4 vCPUs (Intel Xeon 6975P-C).", "Together these used 4.0 vCPU-hours.", "Its runs, timed or not, include those on the perfect crystal, but not any shared ones behind its element's energy."]}}